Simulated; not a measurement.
{"material": "amorphous P₀.₆Zr₀.₄O₂.₃ on monolayer WS₂", "family": "amorphous insulators on monolayer channels", "design": {"channel": "WS2", "host": "P", "guest": "Zr", "share": 0.4, "nitrogen": 0}, "what": "one periodic stack of amorphous P₀.₆Zr₀.₄O₂.₃ and monolayer WS₂, with two interfaces", "formula": "W12Zr15H8O89P22S24", "method": "A stack is periodic, with one perfect trigonal prismatic sheet of 12 formula units between the two faces of a film of the insulator. The film was melted and quenched alone by the learned potential PET-MAD, with every mass set to 25 u, and four hydrogens on each face, which extra anions balance (two H₂O in an oxide). Restraints kept it within 21 Å, the anions apart, and each hydrogen on an anion near its face. That potential, with D3's dispersion, laid the sheet on the film and set the stack's height. Then r²SCAN+rVV10 relaxed its atoms for up to about eight steps at Γ, and r²SCAN at one other k-point lined up the sheet and the film's middle by the potentials at their atoms. The insulator's edges are medians over 6 cells of the glass alone, which PET-MAD quenched and r²SCAN relaxed. They are from PBE0 with 1/ε∞ of exact exchange, in one snapshot of PET-MAD's zero-point and 300 K vibrations. The sheet is cut from the 2H crystal, as r²SCAN+rVV10 relaxes that. Its edges are the free sheet's in HSE06, each moved as spin–orbit coupling moves r²SCAN's. The code is our DFT code, but for the crystal, the spin–orbit shifts and the glass's ε∞, which are VASP's.", "check_against_measurements": {"summary": "This method failed its check, against 20 barriers for holes by photoemission on MoS₂ and WS₂ of one or more layers. A change of insulator was 1.31 eV off (root mean square), where 0.5 was allowed and predicting no change gives 1.28. The values were 1.0 eV off, and the worst, one each of TiO₂ and ZnO, 2.5 eV. Three changes of channel on silica were 0.95 eV off, against 0.57. Six conduction edges by internal photoemission were from 0.4 eV too low to 1.4 eV too high. These figures are from before hydrogen was tethered to the anions in the melt. The channel's gap, which the barrier for electrons subtracts, is unchecked, as are the density, the permittivity and the bonds.", "properties": {}}, "caveats": ["The barriers rest on the dipoles of the film's faces, which the potential and the assumed amount of hydrogen set, and the standard errors leave that out. The potential feels no long-range field, and nothing keeps a film unpolarised. So a stack's barriers are for the film's middle, between faces whose own can differ by 2 eV. An insulator that is grown on a sheet may meet it quite differently, and its screening of the sheet's gap isn't included.", "A stack has a gap if r²SCAN gives it over 0.3 eV at its one k-point. The others are averaged in, and the mean is unsound if they are the majority.", "By our own rule, a cell is partly crystallised if its cations' strongest Bragg peak is over half a perfect crystal's. Glassy ones have 0.15 to 0.4 of it, and some lie between.", "The hybrid's gaps of these glasses can miss those of real films by about 2 eV either way. Silica's is 9.9 eV against a measured 8.9 (Afanas'ev and Stesmans, 2000).", "The quick quench leaves defects in some films, such as molecules of water, or silicon with under four anions."], "this_stack": {"electron_barrier_ev": 0.881, "hole_barrier_ev": 4.609, "r2scan_gap_at_one_k_point_ev": 1.826}, "mean_of_all_stacks": {"electron_barrier_ev": 1.381, "hole_barrier_ev": 4.11, "percent_with_a_gap": 100.0}, "partly_crystallised": false, "strongest_bragg_peak_of_the_cations": 0.225, "closest_pair_across_without_hydrogen": {"atoms": "S–O", "angstrom": 2.88}, "hydrogens_on_no_anion": 0, "oxygens_with_two_or_more_hydrogens": 3, "quench_ps": 14.4, "structure_from_learned_potential": {"lattice_angstrom": [[10.97, 0.0, 0.0], [-5.485, 9.5, 0.0], [0.0, 0.0, 26.578]], "sites_fractional": [["W", 0.1813, 0.686, 0.0585], ["S", 0.8482, 0.3525, 0.0001], ["S", 0.8481, 0.3528, 0.1175], ["W", 0.3483, 0.0187, 0.0582], ["S", 0.0148, 0.6859, 0.0003], ["S", 0.0148, 0.6862, 0.1174], ["W", 0.1816, 0.1857, 0.0579], ["S", 0.848, 0.8508, 0.9994], ["S", 0.8472, 0.8516, 0.117], ["W", 0.3478, 0.5187, 0.0581], ["S", 0.0145, 0.186, 0.9994], ["S", 0.0147, 0.1851, 0.1168], ["W", 0.5147, 0.8524, 0.0573], ["S", 0.1801, 0.5186, 0.9997], ["S", 0.1816, 0.5191, 0.1171], ["W", 0.5147, 0.3532, 0.0587], ["S", 0.1817, 0.0185, 0.9993], ["S", 0.1822, 0.0196, 0.1167], ["W", 0.6807, 0.6851, 0.0582], ["S", 0.3489, 0.3528, 0.9993], ["S", 0.3476, 0.3525, 0.117], ["W", 0.8478, 0.0183, 0.058], ["S", 0.5143, 0.6842, 0.9989], ["S", 0.514, 0.6868, 0.116], ["W", 0.6825, 0.1853, 0.0587], ["S", 0.3467, 0.8518, 0.9991], ["S", 0.3491, 0.8526, 0.1165], ["W", 0.848, 0.5189, 0.0585], ["S", 0.5168, 0.1872, 0.0005], ["S", 0.5144, 0.1858, 0.1171], ["W", 0.0149, 0.8523, 0.0585], ["S", 0.6814, 0.5187, 0.9999], ["S", 0.6813, 0.5196, 0.1171], ["W", 0.0139, 0.3516, 0.0585], ["S", 0.6823, 0.0198, 0.9991], ["S", 0.6807, 0.0173, 0.1168], ["O", 0.1491, 0.0995, 0.751], ["Zr", 0.8368, 0.7489, 0.7848], ["O", 0.8272, 0.8236, 0.2983], ["O", 0.3436, 0.5434, 0.267], ["O", 0.9965, 0.939, 0.8201], ["O", 0.5361, 0.6633, 0.5831], ["P", 0.7894, 0.5158, 0.8718], ["O", 0.4367, 0.1034, 0.5553], ["O", 0.4596, 0.267, 0.4538], ["Zr", 0.9289, 0.9563, 0.3604], ["O", 0.3512, 0.0185, 0.7318], ["O", 0.7918, 0.2511, 0.4067], ["O", 0.0108, 0.3635, 0.8542], ["O", 0.2302, 0.1577, 0.8395], ["O", 0.3376, 0.0318, 0.6344], ["O", 0.3466, 0.2478, 0.2892], ["O", 0.041, 0.8455, 0.3731], ["O", 0.1147, 0.7862, 0.6838], ["O", 0.8167, 0.2302, 0.6016], ["O", 0.6505, 0.5544, 0.5306], ["O", 0.1318, 0.6235, 0.5351], ["O", 0.6907, 0.6545, 0.4425], ["O", 0.4475, 0.6914, 0.7675], ["P", 0.1712, 0.8338, 0.3682], ["Zr", 0.6256, 0.2355, 0.4445], ["O", 0.6921, 0.2139, 0.5167], ["P", 0.4585, 0.0304, 0.3408], ["O", 0.7511, 0.8452, 0.6455], ["O", 0.4483, 0.459, 0.4056], ["Zr", 0.4517, 0.3057, 0.832], ["O", 0.7069, 0.8331, 0.7773], ["Zr", 0.5497, 0.0818, 0.7444], ["O", 0.3668, 0.6833, 0.6614], ["O", 0.4223, 0.4028, 0.5692], ["P", 0.5739, 0.8373, 0.7648], ["O", 0.4427, 0.5701, 0.4978], ["O", 0.1248, 0.3751, 0.689], ["P", 0.4926, 0.5888, 0.253], ["O", 0.9056, 0.9542, 0.4378], ["O", 0.2012, 0.3416, 0.3332], ["P", 0.8962, 0.9516, 0.6663], ["P", 0.3954, 0.8877, 0.4331], ["O", 0.3553, 0.6207, 0.3715], ["O", 0.1441, 0.6022, 0.2549], ["P", 0.0582, 0.6664, 0.7223], ["P", 0.149, 0.768, 0.553], ["O", 0.5322, 0.977, 0.6101], ["Zr", 0.7695, 0.4103, 0.7566], ["O", 0.9992, 0.7113, 0.7662], ["O", 0.0113, 0.9694, 0.6272], ["O", 0.6303, 0.4051, 0.8753], ["O", 0.1765, 0.6449, 0.7408], ["Zr", 0.5027, 0.6666, 0.4246], ["O", 0.2671, 0.8702, 0.2343], ["P", 0.4057, 0.9875, 0.5928], ["P", 0.509, 0.5512, 0.5442], ["O", 0.736, 0.4549, 0.4616], ["O", 0.5859, 0.9046, 0.7106], ["O", 0.0376, 0.7467, 0.5904], ["O", 0.0323, 0.291, 0.4248], ["O", 0.884, 0.1175, 0.3593], ["O", 0.8028, 0.6567, 0.8528], ["P", 0.2412, 0.2278, 0.3269], ["P", 0.7479, 0.5923, 0.4797], ["O", 0.8899, 0.4367, 0.5451], ["O", 0.0995, 0.0847, 0.3229], ["Zr", 0.9786, 0.8827, 0.5483], ["O", 0.9038, 0.0936, 0.6759], ["O", 0.2584, 0.2989, 0.4659], ["O", 0.5866, 0.5778, 0.3003], ["O", 0.5241, 0.5461, 0.2051], ["O", 0.427, 0.4866, 0.6907], ["Zr", 0.5463, 0.8051, 0.6362], ["O", 0.8482, 0.0992, 0.4919], ["O", 0.9374, 0.5205, 0.7023], ["P", 0.4219, 0.349, 0.7016], ["O", 0.4261, 0.4612, 0.8499], ["O", 0.7228, 0.2334, 0.7069], ["O", 0.7956, 0.8682, 0.5245], ["Zr", 0.4548, 0.263, 0.6064], ["P", 0.67, 0.7441, 0.3086], ["O", 0.7155, 0.5538, 0.7562], ["P", 0.3672, 0.3135, 0.4273], ["O", 0.8474, 0.461, 0.8277], ["O", 0.8924, 0.6963, 0.4996], ["P", 0.0445, 0.3258, 0.8019], ["O", 0.9899, 0.3859, 0.3463], ["O", 0.4595, 0.9109, 0.3777], ["O", 0.4162, 0.1408, 0.8896], ["O", 0.5269, 0.1631, 0.3718], ["O", 0.4059, 0.3172, 0.7569], ["P", 0.7925, 0.946, 0.4762], ["O", 0.0167, 0.1706, 0.8098], ["O", 0.3805, 0.7565, 0.4556], ["Zr", 0.2838, 0.5453, 0.7194], ["P", 0.9245, 0.2622, 0.3828], ["O", 0.1975, 0.4207, 0.7883], ["O", 0.55, 0.3482, 0.6764], ["O", 0.6604, 0.335, 0.5915], ["P", 0.1019, 0.0877, 0.8056], ["O", 0.3031, 0.8313, 0.5761], ["O", 0.1533, 0.6999, 0.3467], ["O", 0.1571, 0.8718, 0.5147], ["O", 0.3028, 0.2267, 0.6681], ["O", 0.2856, 0.2055, 0.384], ["O", 0.2882, 0.9681, 0.3388], ["O", 0.2406, 0.8614, 0.4229], ["O", 0.8698, 0.5302, 0.918], ["O", 0.5881, 0.244, 0.7885], ["O", 0.5071, 0.0219, 0.2905], ["O", 0.5617, 0.9489, 0.7968], ["O", 0.6475, 0.8758, 0.4539], ["P", 0.7568, 0.2916, 0.5646], ["O", 0.9343, 0.8912, 0.7123], ["Zr", 0.2019, 0.5282, 0.3261], ["O", 0.0492, 0.4828, 0.6189], ["Zr", 0.1843, 0.9953, 0.6953], ["O", 0.4797, 0.0215, 0.4619], ["Zr", 0.0646, 0.226, 0.4928], ["P", 0.0417, 0.4769, 0.5634], ["O", 0.9371, 0.3174, 0.7632], ["O", 0.655, 0.7855, 0.3617], ["O", 0.0901, 0.3836, 0.5391], ["O", 0.584, 0.7638, 0.2644], ["Zr", 0.9291, 0.2976, 0.6749], ["O", 0.0813, 0.0781, 0.5297], ["H", 0.2243, 0.9271, 0.2404], ["H", 0.1828, 0.7068, 0.2507], ["H", 0.1757, 0.5754, 0.2251], ["H", 0.36, 0.9236, 0.2507], ["H", 0.4773, 0.1658, 0.919], ["H", 0.3201, 0.0834, 0.9009], ["H", 0.3554, 0.4759, 0.8339], ["H", 0.9519, 0.409, 0.8516]]}, "structure_after_r2scan": {"lattice_angstrom": [[10.97, 0.0, 0.0], [-5.485, 9.5, 0.0], [0.0, 0.0, 26.578]], "sites_fractional": [["W", 0.2077, 0.7018, 0.0634], ["S", 0.8748, 0.3677, 0.0047], ["S", 0.8741, 0.3678, 0.1227], ["W", 0.374, 0.034, 0.0631], ["S", 0.0407, 0.7009, 0.0045], ["S", 0.0407, 0.7012, 0.1225], ["W", 0.2072, 0.201, 0.0629], ["S", 0.8739, 0.8671, 0.0042], ["S", 0.874, 0.8678, 0.1223], ["W", 0.3742, 0.5344, 0.0633], ["S", 0.0406, 0.2016, 0.004], ["S", 0.0408, 0.2004, 0.1223], ["W", 0.5412, 0.8684, 0.0623], ["S", 0.207, 0.5344, 0.0045], ["S", 0.208, 0.5351, 0.1226], ["W", 0.5404, 0.3686, 0.0637], ["S", 0.207, 0.0338, 0.004], ["S", 0.2076, 0.0345, 0.1222], ["W", 0.7072, 0.7009, 0.0634], ["S", 0.3743, 0.3681, 0.0039], ["S", 0.3722, 0.3664, 0.122], ["W", 0.8742, 0.0344, 0.0631], ["S", 0.5408, 0.7004, 0.0038], ["S", 0.5407, 0.7032, 0.1215], ["W", 0.7086, 0.2012, 0.0635], ["S", 0.3733, 0.8676, 0.0037], ["S", 0.3759, 0.8684, 0.1218], ["W", 0.874, 0.5343, 0.0633], ["S", 0.5422, 0.2024, 0.0049], ["S", 0.5407, 0.2008, 0.1223], ["W", 0.0406, 0.8673, 0.0633], ["S", 0.7068, 0.5344, 0.0047], ["S", 0.7078, 0.5346, 0.1225], ["W", 0.0406, 0.3675, 0.0636], ["S", 0.7087, 0.0356, 0.0038], ["S", 0.7073, 0.0336, 0.1221], ["O", 0.1448, 0.093, 0.7501], ["Zr", 0.8318, 0.7429, 0.7846], ["O", 0.8187, 0.821, 0.2979], ["O", 0.3368, 0.5336, 0.2664], ["O", 0.9931, 0.9335, 0.8191], ["O", 0.5297, 0.663, 0.5805], ["P", 0.7891, 0.5132, 0.872], ["O", 0.4333, 0.0984, 0.5544], ["O", 0.4504, 0.2621, 0.4527], ["Zr", 0.9228, 0.9556, 0.3579], ["O", 0.3462, 0.0117, 0.7279], ["O", 0.7834, 0.2472, 0.4047], ["O", 0.0085, 0.357, 0.8534], ["O", 0.2252, 0.1565, 0.8386], ["O", 0.3159, 0.0227, 0.6302], ["O", 0.3443, 0.2543, 0.2896], ["O", 0.0336, 0.8443, 0.3712], ["O", 0.1082, 0.7773, 0.681], ["O", 0.8032, 0.2289, 0.6009], ["O", 0.643, 0.5523, 0.5281], ["O", 0.1256, 0.6178, 0.5334], ["O", 0.6849, 0.6531, 0.4399], ["O", 0.4394, 0.6856, 0.7664], ["P", 0.1642, 0.833, 0.3658], ["Zr", 0.6182, 0.233, 0.4425], ["O", 0.686, 0.2136, 0.5148], ["P", 0.4508, 0.0293, 0.3384], ["O", 0.7435, 0.8366, 0.644], ["O", 0.4402, 0.4547, 0.4041], ["Zr", 0.449, 0.3009, 0.833], ["O", 0.6999, 0.8248, 0.7763], ["Zr", 0.5438, 0.0753, 0.7435], ["O", 0.3616, 0.6749, 0.6603], ["O", 0.4155, 0.402, 0.5676], ["P", 0.5676, 0.8303, 0.764], ["O", 0.4352, 0.5678, 0.4956], ["O", 0.117, 0.368, 0.6876], ["P", 0.4864, 0.5779, 0.2536], ["O", 0.8991, 0.9548, 0.4358], ["O", 0.1907, 0.338, 0.334], ["P", 0.8885, 0.9454, 0.6641], ["P", 0.3876, 0.8856, 0.4308], ["O", 0.3502, 0.6194, 0.3688], ["O", 0.1384, 0.5968, 0.2528], ["P", 0.0518, 0.6596, 0.7204], ["P", 0.1425, 0.7625, 0.5511], ["O", 0.5188, 0.9731, 0.6136], ["Zr", 0.7658, 0.4026, 0.7575], ["O", 0.9971, 0.7104, 0.764], ["O", 0.0028, 0.9631, 0.6248], ["O", 0.6295, 0.4029, 0.8738], ["O", 0.169, 0.6365, 0.7391], ["Zr", 0.4951, 0.6636, 0.4223], ["O", 0.2488, 0.8613, 0.2334], ["P", 0.3949, 0.9815, 0.5921], ["P", 0.5018, 0.5496, 0.5421], ["O", 0.7273, 0.4517, 0.4592], ["O", 0.581, 0.8973, 0.7096], ["O", 0.0305, 0.7402, 0.5883], ["O", 0.0227, 0.2866, 0.4237], ["O", 0.8784, 0.1175, 0.3564], ["O", 0.8011, 0.6531, 0.8516], ["P", 0.2342, 0.2273, 0.3261], ["P", 0.7403, 0.5895, 0.4773], ["O", 0.8816, 0.4369, 0.5447], ["O", 0.0941, 0.0836, 0.3203], ["Zr", 0.9709, 0.8769, 0.5463], ["O", 0.8948, 0.0873, 0.6728], ["O", 0.2502, 0.2966, 0.4647], ["O", 0.5798, 0.5749, 0.3032], ["O", 0.5247, 0.5339, 0.2078], ["O", 0.4208, 0.4773, 0.6921], ["Zr", 0.5396, 0.8012, 0.6355], ["O", 0.8384, 0.0945, 0.4913], ["O", 0.9299, 0.5133, 0.7014], ["P", 0.4147, 0.3384, 0.7013], ["O", 0.4271, 0.4606, 0.8456], ["O", 0.717, 0.2267, 0.7063], ["O", 0.7887, 0.8633, 0.5225], ["Zr", 0.4423, 0.2572, 0.6044], ["P", 0.6611, 0.7412, 0.3084], ["O", 0.713, 0.5473, 0.7555], ["P", 0.3585, 0.3094, 0.4261], ["O", 0.8458, 0.4569, 0.8273], ["O", 0.8857, 0.6921, 0.4971], ["P", 0.0388, 0.3187, 0.8008], ["O", 0.9838, 0.387, 0.3456], ["O", 0.452, 0.9101, 0.3754], ["O", 0.4102, 0.1489, 0.8954], ["O", 0.5193, 0.1618, 0.3698], ["O", 0.4032, 0.3035, 0.7561], ["P", 0.7846, 0.9424, 0.4745], ["O", 0.0084, 0.1623, 0.8071], ["O", 0.3722, 0.7537, 0.4529], ["Zr", 0.2771, 0.5368, 0.7186], ["P", 0.9176, 0.2607, 0.3809], ["O", 0.1918, 0.4114, 0.7865], ["O", 0.5404, 0.3379, 0.6738], ["O", 0.649, 0.3363, 0.5882], ["P", 0.0974, 0.0826, 0.8047], ["O", 0.2973, 0.8256, 0.5739], ["O", 0.1479, 0.7, 0.3443], ["O", 0.1518, 0.8669, 0.5129], ["O", 0.2933, 0.2198, 0.6674], ["O", 0.2755, 0.2004, 0.3833], ["O", 0.2807, 0.9686, 0.3372], ["O", 0.233, 0.86, 0.4208], ["O", 0.8711, 0.53, 0.9175], ["O", 0.5834, 0.2354, 0.7886], ["O", 0.4981, 0.0207, 0.288], ["O", 0.5559, 0.9423, 0.7957], ["O", 0.6391, 0.8719, 0.4527], ["P", 0.7464, 0.2915, 0.5631], ["O", 0.9283, 0.8872, 0.7102], ["Zr", 0.1956, 0.5262, 0.3233], ["O", 0.044, 0.4784, 0.6175], ["Zr", 0.1745, 0.9863, 0.6941], ["O", 0.4724, 0.0184, 0.4602], ["Zr", 0.0548, 0.2196, 0.4908], ["P", 0.0328, 0.4717, 0.562], ["O", 0.9319, 0.3134, 0.7623], ["O", 0.6481, 0.7882, 0.3608], ["O", 0.0759, 0.375, 0.5372], ["O", 0.5742, 0.7552, 0.2638], ["Zr", 0.9214, 0.2924, 0.6735], ["O", 0.0741, 0.0716, 0.5272], ["H", 0.2108, 0.9229, 0.2277], ["H", 0.1697, 0.7, 0.2485], ["H", 0.1651, 0.5707, 0.2216], ["H", 0.343, 0.9215, 0.2477], ["H", 0.4742, 0.1754, 0.9242], ["H", 0.3154, 0.0888, 0.9077], ["H", 0.3535, 0.4745, 0.8316], ["H", 0.9491, 0.4021, 0.8523]]}, "definitions": "The barrier for holes is the channel's valence edge less the insulator's, and that for electrons is the insulator's conduction edge less the channel's. By our own rule, the glass's valence edge passes over one filled level for every 20 anions, which in oxides usually puts it 0.2 to 0.7 eV under the highest, and with nitrogen can put it further. Its conduction edge passes over up to as many empty levels that are spread over fewer than ten atoms.", "run_times": ["r²SCAN and HSE06 on the channel in our DFT code, 2 runs (3 to 12 atoms): 22 to 28 s each on 16 vCPUs (AMD EPYC, Intel Xeon).", "melt, quench and vibrations of the glass with PET-MAD, 6 runs (99 atoms): 1,820 to 2,513 s each on 4 vCPUs (AMD EPYC).", "r²SCAN relaxation of the glass in our DFT code, 6 runs (99 atoms): 142 to 941 s each on 16 vCPUs (AMD EPYC, Intel Xeon).", "levels of the glass in our DFT code, once with HSE06 and twice with dielectric-dependent PBE0, 6 runs (99 atoms): 174 to 318 s each on 16 vCPUs (AMD EPYC).", "melt and quench of the film with PET-MAD, 16 runs (134 atoms): 1,453 to 2,413 s each on 4 vCPUs (AMD EPYC, Intel Xeon).", "relaxation of the sheet on the film with PET-MAD and D3, 16 runs (170 atoms): 520 to 1,025 s each on 4 vCPUs (AMD EPYC).", "r²SCAN+rVV10 relaxation of the stack in our DFT code, 16 runs (170 atoms): 60 to 242 s each on 16 vCPUs (AMD EPYC, Intel Xeon)."]}